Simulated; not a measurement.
{"formula": "LuNi", "space_group": "Pnma", "property": "relaxed structure and ground state", "method": {"name": "vdW-DF2", "program": "VASP 6.6.1", "in_general": "The crystal is relaxed with density functional theory in VASP, a plane-wave PAW code, using vdW-DF2, a nonlocal van der Waals functional, with spin. DFT starts from a learned potential's guess (PET-MAD or PET-OMat) where that lies near the starting structure, and from the starting structure too where the guess goes far. A few collinear magnetic orders are tried wherever a moment survives, and the relaxation keeps the starting symmetry unless such an order lowers it. All this is at 0 K, for perfectly ordered crystals, without zero-point energy, spin–orbit coupling or a Hubbard U. VASP gives the energies, forces and stresses, and our own optimiser moves the atoms and the cell, with the stress corrected for the finite cutoff."}, "values": {"volume_Å3_per_atom": 19.98, "density_g_per_cm3": 9.71, "formation_energy_eV_per_atom": -0.597, "band_gap_eV": 0.0, "magnetic_order": "none"}, "structure": {"cell": {"a": 7.016, "b": 4.198, "c": 5.427}, "sites": [["Lu", "4c", 0.1801, 0.25, 0.1345], ["Ni", "4c", 0.0397, 0.25, 0.6359]], "relaxed_in": "vdW-DF2", "starting_structure": "a calculated one from the Materials Project", "before_relaxation": {"space_group": "Pnma", "cell": {"a": 6.887, "b": 4.015, "c": 5.297}, "sites": [["Lu", "4c", 0.1798, 0.25, 0.1321], ["Ni", "4c", 0.0355, 0.25, 0.626]]}}, "notes_on_the_results": {"notes": ["Relaxed LuNi: space group Pnma, 8 atoms in the primitive cell, 19.98 Å³ per atom, 9.71 g/cm³", "Neighbours: Lu has 7 Ni (3 at 2.88, 3 at 2.89 and 1 at 2.92 Å) and 6 Lu (4 at 3.57 and 2 at 3.60 Å). Ni has 2 Ni at 2.63 Å and 7 Lu (3 at 2.88, 3 at 2.89 and 1 at 2.92 Å).", "Formation energy: −0.597 eV per atom, from hcp Lu (space group P6_3/mmc) and ferromagnetic fcc Ni (space group Fm-3m).", "Magnetism: no moments. No lower state came from starting with parallel or opposed spins.", "Band gap (vdW-DF2): none, so it is a metal. The density of states at the Fermi level, averaged over about 0.1 eV, is 0.65 per eV per atom."]}, "run_times": {"this_calculation": ["VASP, vdW-DF2 single point, 11 runs (8 atoms): from 93 s (210 k-points, light settings) to 4.7 min (160 k-points, spin-polarised, light settings) on 16 vCPUs (AMD EPYC), summing to 35 min.", "VASP, vdW-DF2 single point, 2 runs (16 atoms, spin-polarised, light settings): 7.0 min (72 k-points) and 10 min (105 k-points) on 32 vCPUs.", "The learned potential PET-OMat, finite-difference Hessian to precondition DFT's relaxation (8 atoms): 7 s on 4 vCPUs (Intel Xeon).", "VASP, vdW-DF2 relaxation (8 atoms, 120 k-points, 5 steps): 12 min on 16 vCPUs (AMD EPYC).", "VASP, vdW-DF2 single point with band energies (8 atoms, 280 k-points, bands at 150 k-points): 7.8 min on 16 vCPUs (Intel Xeon).", "Together these used 24 vCPU-hours."]}}